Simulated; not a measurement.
{"formula": "YGa", "space_group": "Pm-3m", "property": "orbital make-up of the electronic states", "method": {"name": "r²SCAN, with Löwdin's projections of the states", "program": "our DFT code", "known_error": "In our tests on 61 crystals, our DFT code and VASP agreed within 0.05 eV on a centre and 1 point on a share nine times in ten, but another choice of orbitals often changes a share by 10 to 60% of itself, and typically moves a centre by 0.1 eV, or by 0.3 for an early metal's d and 0.7 for a metal's p."}, "notes": ["Our DFT code projects the states on free atoms' orbitals, made orthogonal by Löwdin's method, and our own script averages over energy, so counts and shares are approximate.", "A shell's centre is the mean energy of the middle 80% of its filled states, over all its element's atoms, and its marks are the means around their 10% and 90% points. Its count includes its share of the bonds, so a formally empty shell has one too.", "Energies are from the Fermi level, and states are counted down to −17 eV. A shell may have gaps between its marks, so its centre is a mean and needn't be a level. Weight in a distant band can pull a mark far out, and the centre too.", "Densities of states are of both spins, and are converged to about 5%, except beside narrow peaks and in dips. Those at the Fermi level are averaged over about 0.1 eV, so beside a steep edge they take in its tail.", "The rest of the states lies in shells that aren't named, such as most elements' outer s, or in no orbital, as between the atoms. Most metals' empty p shells aren't projected on, so their neighbours' counts and shares take in part of that weight.", "The d shell of Y is wide enough to take in part of the neighbours' states, so its weight in the filled states and at the Fermi level can be too high."], "structure": {"cell": {"a": 3.566}, "sites": [["Y", "1a", 0, 0, 0], ["Ga", "1b", 0.5, 0.5, 0.5]], "relaxed_in": "r²SCAN", "starting_structure": "a calculated one from the Alexandria database"}, "values": {"filled_shells": {"Y 4d": {"electrons_per_atom": 2.1, "centre_eV": -2.32, "lower_mark_eV": -6.4, "upper_mark_eV": -0.4}, "Ga 4s": {"electrons_per_atom": 1.2, "centre_eV": -6.53, "lower_mark_eV": -7.8, "upper_mark_eV": -3.7}, "Ga 4p": {"electrons_per_atom": 2.2, "centre_eV": -2.19, "lower_mark_eV": -5.1, "upper_mark_eV": -0.8}}, "states_at_the_fermi_level_per_eV_per_atom": 0.38, "mean_states_per_eV_per_atom_in_ranges_from_the_fermi_level": {"−1.5 to 0 eV": 0.52, "−0.3 to 0 eV": 0.36, "0 to 0.3 eV": 0.39, "0 to 1.5 eV": 0.93}, "shares_at_the_fermi_level_percent": {"Y 4d": 60, "Ga 4p": 27, "Ga 4s": 7, "the rest": 6}, "states_at_the_fermi_level_per_eV_per_atom_of_its_element": {"Y 4d": 0.45, "Ga 4s": 0.057, "Ga 4p": 0.21}}, "ground_state": {"method": "r²SCAN", "program": "our DFT code", "energy_above_hull_meV_per_atom": 118, "magnetic_order": "none"}, "notes_on_the_results": {"notes": ["Within 1.5 eV of the Fermi level the density of states, per eV and atom and averaged over about 0.1 eV, is highest (1.77) at +0.95 eV. Within 1.5 eV of the Fermi level it is lowest (0.35) at −0.10 eV.", "The remaining notes are on the crystal's structure and ground state.", "The crystal lies 118 meV per atom above another structure of this formula, a measured one (COD 2310244) in space group Cmcm."]}, "run_times": {"this_property": ["Our DFT code, r²SCAN single point with density of states (2 atoms, 10×10×10 k-mesh, 18×18×18 k-mesh for the density of states): 8 s on 4 vCPUs (Intel Xeon)."]}}